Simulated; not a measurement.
{"formula": "Tb3Fe5O12", "space_group": "Ia-3d", "property": "relaxed structure and ground state", "method": {"name": "BEEF-vdW", "program": "VASP 6.6.1", "in_general": "The crystal is relaxed with density functional theory in VASP, a plane-wave PAW code, using BEEF-vdW, a nonlocal van der Waals functional that was trained on molecules, solids and surfaces, with spin. DFT starts from a learned potential's guess (PET-MAD or PET-OMat) where that lies near the starting structure, and from the starting structure too where the guess goes far. A few collinear magnetic orders are tried wherever a moment survives, and the relaxation keeps the starting symmetry unless such an order lowers it. All this is at 0 K, for perfectly ordered crystals, without zero-point energy, spin–orbit coupling or a Hubbard U. VASP gives the energies, forces and stresses, and our own optimiser moves the atoms and the cell, with the stress corrected for the finite cutoff.", "caveats": ["Holding 4f in the core can leave false steps in formation energy against La and Lu, which keep it in the valence. We haven't measured them in BEEF-vdW. A frozen 4f shell overstates the lanthanides' contraction. In our r²SCAN tests against measured cells, insulators' volumes were typically 2% too large with Pr or Nd and 1 to 2% too small with Dy to Tm, against 0.5% too large with Y, La or Lu.", "Our PAW files hold the 4f electrons of Tb in the core, as those of a trivalent ion, so its 4f moments and levels are left out unless a method treats that shell by name."]}, "notes": ["Tb is calculated as trivalent, with its 4f electrons held in the core, so their moment and levels are left out.", "Holding 4f in the core can leave false steps in formation energy against La and Lu, which keep it in the valence. We haven't measured them in BEEF-vdW. A frozen 4f shell overstates the lanthanides' contraction. In our r²SCAN tests against measured cells, insulators' volumes were typically 2% too large with Pr or Nd and 1 to 2% too small with Dy to Tm, against 0.5% too large with Y, La or Lu."], "values": {"volume_Å3_per_atom": 12.26, "density_g_per_cm3": 6.42, "formation_energy_eV_per_atom": -2.231, "band_gap_eV": 0.9, "least_direct_gap_eV": 0.94, "magnetic_order_without_4f_moments": "ferrimagnetic", "net_spin_moment_without_4f_moments_μB_per_formula_unit": 5.0, "largest_atomic_spin_moment_without_4f_moments_μB": 3.65}, "structure": {"cell": {"a": 12.518}, "sites": [["Tb", "24c", 0.125, 0, 0.25], ["Fe", "16a", 0, 0, 0], ["Fe", "24d", 0.375, 0, 0.25], ["O", "96h", 0.0275, 0.0563, 0.6506]], "relaxed_in": "BEEF-vdW", "starting_structure": "a measured one from the Crystallography Open Database", "before_relaxation": {"space_group": "Ia-3d", "cell": {"a": 12.435}, "sites": [["Tb", "24c", 0.125, 0, 0.25], ["Fe", "16a", 0, 0, 0], ["Fe", "24d", 0.375, 0, 0.25], ["O", "96h", 0.0271, 0.0562, 0.6495]]}}, "measured": ["Measured at an unlisted temperature: a = 12.435 Å (Izvestiya Akademii Nauk SSSR, Neorganicheskie Materialy 9, 809, 1973; COD 1525935). The relaxed volume is 2.0% larger. In the measured cell, the relaxed fractional coordinates put every atom within 0.02 Å of its measured place."], "notes_on_the_results": {"notes": ["Relaxed Tb₃Fe₅O₁₂: space group Ia-3d, 80 atoms in the primitive cell, 12.26 Å³ per atom, 6.42 g/cm³", "Neighbours: Tb has 8 O (4 at 2.39 and 4 at 2.47 Å). Fe1 has 6 O at 2.04 Å [FeO₆ octahedron, angles 84 to 96°]. Fe2 has 4 O at 1.88 Å [FeO₄ tetrahedron, angles 99 to 115°]. O has 2 Fe at 1.88 and 2.04 Å (126° apart) and 2 Tb at 2.39 and 2.47 Å. The shortest Tb–Fe distance is 3.13 Å, Fe–Fe 3.50 Å and Tb–Tb 3.83 Å.", "Formation energy: −2.231 eV per atom, from hcp Tb (space group P6_3/mmc), ferromagnetic bcc Fe (space group Im-3m) and O₂ molecules.", "Magnetism: undecided, since a doubled cell would be over our limit of 80 atoms, and so no order that alternates from cell to cell was tried. The results here are for the lowest order that was found without doubling the cell, which is ferrimagnetic, with a net moment of 5.00 μB per formula unit (μ₀M = 0.238 T). Spins are opposed in all of the Fe1–Fe2 pairs at 3.50 Å and in none of the Fe2–Fe2 pairs at 3.83 Å. The moments within atomic spheres, whose radii are about 0.4 of each atom's shortest bond and so grow with it, are Fe1 −3.65, Fe2 3.41, O 0.09 μB. Tb's 4f moment is left out, since its 4f electrons are held in the core.", "This is the lowest state found from four collinear starts. On the structure relaxed from parallel spins, rougher runs with fewer k-points give the states these energies in meV per Fe, by the share of Fe1–Fe2 pairs that are opposed: this order (all at 3.52 Å), −333; half at 3.52 Å, −191; parallel, 0; no moments, +1204. With each relaxed and with the full k-points, this state lies 351 meV per Fe below parallel spins. In the list, the state at +1204 is a metal.", "Band gap (BEEF-vdW): 0.90 eV, from the top of the valence bands at Γ in the majority spin to the bottom of the conduction bands at Γ in the other. The least direct gap within one spin is 0.94 eV, at Γ."]}, "run_times": {"this_calculation": ["The learned potential PET-OMat, first guess at the structure, which DFT may not use (80 atoms): 15 s on 4 vCPUs (AMD EPYC).", "VASP, BEEF-vdW single point, 9 runs (80 atoms): from 12 min (2×2×2 k-mesh, spin-polarised, light settings) to 67 min (32 k-points, spin-polarised) on 32 vCPUs, summing to 4.4 h.", "The learned potential PET-OMat, finite-difference Hessian to precondition DFT's relaxation, 2 runs (80 atoms): 13 to 14 s each on 4 vCPUs.", "VASP, BEEF-vdW relaxation, 2 runs (80 atoms, 3×3×3 k-mesh, spin-polarised, 4 steps): 87 min to 1.8 h each on 32 vCPUs.", "VASP, BEEF-vdW single point with band energies (80 atoms, 3×3×3 k-mesh, bands at 24 k-points, spin-polarised): 4.1 h on 32 vCPUs (AMD EPYC).", "Together these used 374 vCPU-hours."]}}